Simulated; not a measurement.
{"formula": "Ca5Sn3O", "space_group": "I4/mcm", "property": "Mössbauer parameters", "of": {"nucleus": "119Sn"}, "method": {"name": "r²SCAN", "program": "dft", "known_error": "In our tests its isomer shifts missed 27 measured ones by 0.12 mm/s on average, and its splittings were typically a quarter off, and too large for tin(II)."}, "notes": ["The parameters are for atoms at rest. Velocities are for the γ ray of 23.87 keV. The splitting has the sign of eQVzz, for the excited level's tabulated quadrupole moment Q of −132 mb (Stone, IAEA, INDC(NDS)-0833, 2021). A site's number counts its element's sites in the structure's order.", "The hyperfine field rests on the calculated magnetic order, leaves out its orbital and dipolar parts, and isn't given as a value. At Sb in Pd₂MnSb it was 15% too large (Phys. Rev. C 13, OSTI 7362589).", "The isomer shift is against CaSnO₃ or SnO₂, from the density at the nucleus by a straight line that is fitted to the measured shifts of 27 sites. How well it ranks similar crystals hasn't been tested.", "Spin–orbit coupling is left out, which can move the gradients at and beside Sn. In our tests it moved some heavy elements' by next to nothing, and Bi's in Bi₂Se₃ by over half.", "The gradients are those of the magnetic state, whose order, uneven filling of the orbitals or slight distortion can give a site a gradient or an asymmetry that the structure's symmetry forbids."], "caution": "The crystal's structure or ground state is in some doubt; see the notes after the results.", "values": {"sites": {"Sn1": {"isomer_shift_mm_per_s": 1.9, "quadrupole_splitting_mm_per_s": -1.59, "Vzz_1e21_V_per_m2": 19.2, "asymmetry": 0, "Vzz_axis": "along c (towards a neighbouring Ca)", "contact_hyperfine_field_T": null}, "Sn2": {"isomer_shift_mm_per_s": 2.04, "quadrupole_splitting_mm_per_s": -0.72, "Vzz_1e21_V_per_m2": 8.69, "asymmetry": 0.03, "Vzz_axis": "at right angles to c (towards a neighbouring Sn)", "contact_hyperfine_field_T": null}}, "mean_isomer_shift_mm_per_s": 1.99}, "structure": {"cell": {"a": 8.209, "c": 15.018}, "sites": [["Ca", "4c", 0, 0, 0], ["Ca", "16l", 0.1506, 0.6506, 0.1607], ["Sn", "4a", 0, 0, 0.25], ["Sn", "8h", 0.3753, 0.8753, 0], ["O", "4b", 0, 0.5, 0.25]], "relaxed_in": "r²SCAN", "starting_structure": "a calculated one from the Alexandria database"}, "ground_state": {"method": "r²SCAN", "program": "dft", "energy_above_hull_meV_per_atom": 85, "magnetic_order": "ferromagnetic", "kind_of_order_is_decided_in_this_method": false}, "notes_on_the_results": {"notes": ["At Sn1 the calculation gives a contact hyperfine field of +0.2 T, counted as positive along the crystal's net spin moment.", "At Sn2 the calculation gives a contact hyperfine field of −2.2 T, counted as positive along the crystal's net spin moment.", "By Löwdin's projections, Sn1's valence shell holds 1.49 s and 3.56 p electrons, of which the p orbital along the axis of Vzz holds 1.05 electrons, and the two across it 1.26 each on average; Sn2's valence shell holds 1.47 s and 3.27 p electrons, of which the p orbital along the axis of Vzz holds 0.93 electrons, and the two across it 1.17 each on average. These counts move charge from anions to cations, so they compare only between sites with like neighbours, and to about 0.03 electron. In our tests such counts followed large changes of a gradient, but not always those of about 10%. In a few test crystals an s electron was worth about +3.6 mm/s of shift, and a p electron −0.4.", "The remaining notes are on the crystal's structure and ground state.", "The magnetic order is undecided, since the lowest states are too close to rank with confidence. DFT often gives a metal weak moments that the real one lacks, so this one's may not be real."]}, "run_times": {"this_property": ["r²SCAN single point with electric field gradients, 2 runs (18 atoms, spin-polarised): 39 s (200 k-points) and 70 s (432 k-points) on 16 vCPUs (AMD EPYC).", "r²SCAN single point (18 atoms, 200 k-points, spin-polarised): 72 s on 16 vCPUs (AMD EPYC).", "Together these used 48 vCPU-minutes."]}}